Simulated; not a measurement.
{"formula": "C11H13ClN2O2", "space_group": "P2_1", "property": "Bader charges", "method": {"name": "r²SCAN+rVV10, with Bader's analysis of the density", "program": "our DFT code", "known_error": "In our tests on over 100 crystals, our DFT code's and VASP's mean charges of an element differed by 0.01 e in the median, and by about 0.3 e at most, in perchlorates, where our DFT code's match a calculation with all the electrons."}, "notes": ["Sites are numbered by element in the order of the structure's list, and are given only where an element's atoms differ by 0.05 e or more.", "A Bader charge is not an oxidation state: in a salt it's usually smaller, and in an alloy it also counts how the atoms share the space.", "Our own script averages the atoms' charges, and gives any maximum of the density on a bond between two like atoms of a non-metal or metalloid to those atoms.", "The remaining notes are on the crystal's structure and ground state.", "In a crystal of molecules, the gap in r²SCAN+rVV10 was typically 35 to 45% narrower than by G₀W₀ in our tests."], "structure": {"cell": {"a": 7.394, "b": 5.247, "c": 14.329, "beta": 99.12}, "sites": [["C", "2a", 0.0016, 0, 0.3384], ["C", "2a", 0.0213, 0.7832, 0.3986], ["C", "2a", 0.1562, 0.1463, 0.3293], ["C", "2a", 0.188, 0.5172, 0.7023], ["C", "2a", 0.1899, 0.7095, 0.4492], ["C", "2a", 0.2738, 0.3148, 0.6666], ["C", "2a", 0.2721, 0.7167, 0.7703], ["C", "2a", 0.3089, 0.6305, 0.8737], ["C", "2a", 0.3237, 0.0728, 0.3791], ["C", "2a", 0.3408, 0.8577, 0.4383], ["C", "2a", 0.4406, 0.4081, 0.89], ["H", "2a", 0.0415, 0.7051, 0.8927], ["H", "2a", 0.079, 0.3917, 0.8775], ["H", "2a", 0.1545, 0.532, 0.9799], ["H", "2a", 0.1463, 0.312, 0.2837], ["H", "2a", 0.1787, 0.0233, 0.5677], ["H", "2a", 0.1825, 0.8834, 0.7663], ["H", "2a", 0.2031, 0.5415, 0.4938], ["H", "2a", 0.323, 0.8082, 0.1365], ["H", "2a", 0.3692, 0.7897, 0.917], ["H", "2a", 0.4035, 0.7816, 0.7535], ["H", "2a", 0.4163, 0.2605, 0.6793], ["H", "2a", 0.4451, 0.1823, 0.372], ["H", "2a", 0.4746, 0.8054, 0.4758], ["O", "2a", 0.4092, 0.2148, 0.9313], ["O", "2a", 0.4101, 0.9544, 0.1467], ["N", "2a", 0.1361, 0.5588, 0.9072], ["N", "2a", 0.1487, 0.1752, 0.6062], ["Cl", "2a", 0.111, 0.5607, 0.1247]], "relaxed_in": "r²SCAN+rVV10", "starting_structure": "a measured one from the Crystallography Open Database"}, "values": {"mean_charges_e": {"C": 0.23, "H": 0.24, "O": -1.23, "N": -1.25, "Cl": -0.75}, "charges_of_unlike_sites_e": {"C1": -0.04, "C2": 0.4, "C3": -0.04, "C4": -0.02, "C5": -0.04, "C6": 0.36, "C7": 0.04, "C8": 0.31, "C9": -0.04, "C10": -0.07, "C11": 1.71, "H1": 0.48, "H2": 0.49, "H3": 0.49, "H4": 0.09, "H5": 0.47, "H6": 0.05, "H7": 0.07, "H8": 0.62, "H9": 0.14, "H10": 0.05, "H11": 0.1, "H12": 0.03, "H13": 0.04, "N1": -1.15, "N2": -1.34}, "mean_basin_volumes_Å3": {"C": 9.5, "H": 4.9, "O": 18.6, "N": 13.4, "Cl": 36.1}}, "ground_state": {"method": "r²SCAN+rVV10", "program": "our DFT code", "energy_above_hull_meV_per_atom": 155, "magnetic_order": "none"}, "notes_on_the_results": {"notes": ["The basins leave out 2% of the cell, where the density is under 0.001 electrons per bohr³."]}, "run_times": {"this_property": ["Our DFT code, r²SCAN+rVV10 single point with Bader charges (58 atoms, 80 k-points): 21 s on 16 vCPUs (AMD EPYC)."]}}